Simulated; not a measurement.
{"formula": "LiPrHf2N4", "space_group": "Cmcm", "property": "relaxed structure and formation energy", "method": {"name": "r²SCAN", "program": "our DFT code", "known_error": "On compounds of trivalent lanthanides with 4f in the core in our tests, it missed measured volumes by 1.5% and five formation enthalpies by 0.1 eV per atom on average. Its competing phases and elements may have used any of our builds. Put on one zero, their energies agreed within 0.13 meV per atom in nine of ten, but about one magnetic run in fifty ended in another state."}, "notes": ["A learned potential took the relaxation's first steps, and DFT finished it. No distortion of lower symmetry was looked for, except any that an order of spins or orbitals brings, so the crystal may be unstable against one.", "The values with spin–orbit coupling rest on a further run, with no atom moved. All the others leave it out. In our tests on six compounds, our DFT code and VASP differed by 0.01 eV per atom on average in the coupling's effect on the formation energy.", "The hull is built from a list of measured and predicted phases of these elements, in the same method. Most of those were relaxed by a learned potential and then loosely by DFT, which in a few left the potential's cell as it was.", "A label such as N1 counts that element's sites, in the structure's order.", "The formation energy is relative to bcc Li, double hcp Pr, hcp Hf and N₂ molecules.", "Our list of phases has no other structure of this formula, so none was compared.", "Pr is calculated as trivalent, with its 4f electrons held in the core, so their moment and levels are left out. Its PAW file is pslibrary's, regenerated with an added f projector that was set by agreement with VASP.", "Holding 4f in the core leaves false steps in formation energy from one lanthanide to the next. The energy above the hull mostly cancels these steps. A frozen 4f shell overstates the lanthanides' contraction. In our r²SCAN tests against measured cells, insulators' volumes were typically 2% too large with Pr or Nd and 1 to 2% too small with Dy to Tm, against 0.5% too large with Y, La or Lu.", "Its values with spin–orbit coupling are our DFT code's without it, plus the changes that VASP finds in r²SCAN, since our DFT code can't add it with our PAW files that hold 4f electrons in the core."], "caution": "Some of these results are doubtful; see the notes after them.", "structure": {"cell": {"a": 3.286, "b": 10.758, "c": 11.019}, "sites": [["Li", "4c", 0, 0.1618, 0.25], ["Pr", "4c", 0, 0.8943, 0.25], ["Hf", "8f", 0, 0.3658, 0.5578], ["N", "4a", 0, 0, 0], ["N", "4c", 0, 0.565, 0.25], ["N", "8f", 0, 0.2614, 0.1088]], "relaxed_in": "r²SCAN", "before_relaxation": {"source": "a calculated one from the Alexandria database", "space_group": "Cmcm", "cell": {"a": 3.294, "b": 10.788, "c": 11.057}, "sites": [["Li", "4c", 0, 0.1609, 0.25], ["Pr", "4c", 0, 0.8942, 0.25], ["Hf", "8f", 0, 0.3658, 0.5575], ["N", "4a", 0, 0, 0], ["N", "4c", 0, 0.5634, 0.25], ["N", "8f", 0, 0.2615, 0.1087]]}}, "values": {"formation_energy_eV_per_atom": -1.714, "energy_above_hull_meV_per_atom": 0, "band_gap_eV": 0.31, "gap_is_direct": false, "least_direct_gap_eV": 0.57, "density_g_per_cm3": 9.57, "volume_Å3_per_atom": 12.17, "magnetic_order_without_4f_moments": "none", "formation_energy_with_spin_orbit_eV_per_atom": -1.702, "band_gap_with_spin_orbit_eV": 0.29, "least_direct_gap_with_spin_orbit_eV": 0.56, "dimensions_of_bonding": 3, "is_polar": false, "nearest_neighbours_Å": {"Li–N": 1.89, "Hf–N": 2.15, "Pr–N": 2.46}, "neighbours": {"Li": "4 N (2 at 1.89 and 2 at 1.95 Å) [LiN₄ tetrahedron, angles 108 to 115°]", "Pr": "8 N (2 at 2.46, 4 at 2.68 and 2 at 2.98 Å), 3 Li (1 at 2.88 and 2 at 2.99 Å), 2 Pr at 3.29 Å and 10 Hf (2 at 3.51, 4 at 3.72 and 4 at 3.78 Å) [1 more N at 3.54 Å]", "Hf": "6 N at 2.15 to 2.28 Å, 2 Li at 2.70 Å, 5 Hf (1 at 3.16, 2 at 3.24 and 2 at 3.29 Å) and 5 Pr (1 at 3.51, 2 at 3.72 and 2 at 3.78 Å) [HfN₆ octahedron, angles 84 to 96°]", "N1": "4 Hf at 2.28 Å and 2 Pr at 2.98 Å", "N2": "2 Li at 1.95 Å (115° apart), 2 Hf at 2.24 Å and 2 Pr at 2.46 Å", "N3": "1 Li at 1.89 Å, 3 Hf (1 at 2.15 and 2 at 2.21 Å) and 2 Pr at 2.68 Å"}, "shortest_distances_of_other_pairs_Å": {"Li–Li": 3.29}, "lowest_mixture_of_other_formulas": [{"formula": "LiHf2N3", "space_group": "Immm", "share_of_atoms": 0.75, "formation_energy_eV_per_atom": -1.78, "structure_is_by_analogy": true}, {"formula": "PrN", "space_group": "Fm-3m", "share_of_atoms": 0.25, "formation_energy_eV_per_atom": -1.501, "structure_is_from": "the Materials Project"}], "energy_above_that_mixture_meV_per_atom": -4}, "notes_on_the_results": {"notes": ["With a gap as narrow as this crystal's, r²SCAN can put the wrong valley lowest, as it does in Ge.", "Through its 4 N, Li shares edges with 3 Pr and 4 Hf, and corners with 2 Li (Li–N–Li 115°), 2 Pr and 2 Hf. Through its 8 N, Pr shares faces with 2 Pr, edges with 3 Li and 10 Hf, and corners with 2 Li, 2 Pr and 4 Hf. Through its 6 N, Hf shares edges with 2 Li, 5 Pr and 5 Hf, and corners with 1 Li, 2 Pr and 3 Hf (Hf–N–Hf 141 to 180°).", "The relaxed crystal is itself among the listed phases, one from Alexandria.", "No moments survive from a start with parallel spins.", "The band gap is indirect, from Γ to the zone-boundary point k = (0, 1, 0). The least direct gap lies at a point near k = (0, 0.89, 0). Here k is in the reciprocal axes of the conventional cell.", "In VASP's r²SCAN, the gap with spin–orbit coupling is 0.29 eV, against 0.32 eV without it.", "In r²SCAN, a gap as narrow as this crystal's is often half the real one, or less."]}, "run_times": {"relaxation_and_ground_state": ["The learned potential PET-OMat, first guess at the structure, which DFT may not use (16 atoms): 15 s on 4 vCPUs (Intel Xeon).", "Our DFT code, r²SCAN single point, 4 runs (16 atoms): from 17 s (80 k-points, light settings) to 37 s (80 k-points, spin-polarised) on 4 vCPUs (Intel Xeon), summing to 1.9 min.", "Our DFT code, r²SCAN relaxation (16 atoms, 96 k-points, 7 steps): 6 s on 16 vCPUs (AMD EPYC).", "Our DFT code, r²SCAN single point with band energies (16 atoms, 180 k-points, bands at 124 k-points): 21 s on 16 vCPUs (Intel Xeon).", "Our DFT code, r²SCAN single point with band energies, 2 runs (16 atoms, 180 k-points): 24 s (bands at 7 k-points) and 29 s (bands at 9 k-points) on 4 vCPUs (Intel Xeon)."]}}